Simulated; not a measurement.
{"formula": "CaLa2CoO6", "space_group": "P2_1/c", "property": "electric field gradients and quadrupole couplings", "method": {"name": "r²SCAN+U (U = 2.3 eV on Co)", "program": "dft", "known_error": "In our tests on 74 crystals, none a known magnet or with a U, 83 quadrupole couplings lay typically 10% from the measured ones, but small ones can be far off, and in four salts with nearly degenerate d orbitals Fe's Mössbauer splittings were mostly 1.6 to 3 times too large."}, "notes": ["The gradients are for atoms at rest. Vzz is the tensor's principal value of largest size. A coupling is the size of eQVzz/h, for the isotope's tabulated quadrupole moment Q (Stone, IAEA, INDC(NDS)-0833, 2021). A site's number counts its element's sites in the structure's order.", "The gradients are those of the magnetic state, whose order, uneven filling of the orbitals or slight distortion can give a site a gradient or an asymmetry that the structure's symmetry forbids. Where it makes a site's atoms differ, the largest is given. An NQR line leaves out the hyperfine field of that order, which would split it.", "The remaining notes are on the crystal's structure and ground state.", "In our tests on oxides, the gap in r²SCAN with a U missed measured ones by 0.5 eV on average, and was about as often too wide as too narrow.", "r²SCAN+U can choose the wrong magnetic order, or give one to a crystal that really has none."], "caution": "The crystal's structure or ground state is in some doubt; see the notes after the results.", "structure": {"cell": {"a": 5.622, "b": 5.716, "c": 9.727, "beta": 124.57}, "sites": [["Ca", "2a", 0, 0, 0], ["La", "4e", 0.2626, 0.0444, 0.7504], ["Co", "2d", 0.5, 0, 0.5], ["O", "4e", 0.1824, 0.0287, 0.2733], ["O", "4e", 0.2786, 0.6882, 0.0465], ["O", "4e", 0.3678, 0.2304, 0.0521]], "relaxed_in": "r²SCAN+U (U = 2.3 eV on Co)", "starting_structure": "a calculated one from the Open Quantum Materials Database"}, "values": {"sites": {"Ca": {"Vzz_1e21_V_per_m2": -0.4, "asymmetry": 0.79, "isotope": "43Ca", "quadrupole_coupling_size_MHz": 0.39, "highest_NQR_line_MHz": 0.078}, "La": {"Vzz_1e21_V_per_m2": -11.8, "asymmetry": 0.17, "isotope": "139La", "quadrupole_coupling_size_MHz": 58.7, "highest_NQR_line_MHz": 12.5}, "Co": {"Vzz_1e21_V_per_m2": 14.5, "asymmetry": 0.22, "Vzz_axis": "at 55° to its shortest bond (to O)", "isotope": "59Co", "quadrupole_coupling_size_MHz": 148, "highest_NQR_line_MHz": 31.5}, "O1": {"Vzz_1e21_V_per_m2": 8.23, "asymmetry": 0.3, "isotope": "17O", "quadrupole_coupling_size_MHz": 5.1, "highest_NQR_line_MHz": 1.5}, "O2": {"Vzz_1e21_V_per_m2": 7.77, "asymmetry": 0.21, "isotope": "17O", "quadrupole_coupling_size_MHz": 4.81, "highest_NQR_line_MHz": 1.43}, "O3": {"Vzz_1e21_V_per_m2": 8.12, "asymmetry": 0.3, "isotope": "17O", "quadrupole_coupling_size_MHz": 5.03, "highest_NQR_line_MHz": 1.48}}}, "ground_state": {"method": "r²SCAN+U", "program": "dft", "energy_above_hull_meV_per_atom": 36, "magnetic_order": "ferromagnetic", "kind_of_order_is_decided_in_this_method": false}, "notes_on_the_results": {"notes": ["By Löwdin's projections, Co's d orbitals hold 7.04 electrons, and dxy + dx²−y² − (dxz + dyz)/2 − dz² is +0.48, with z along the axis of Vzz. These counts move charge from anions to cations, so they compare only between sites with like neighbours, and to about 0.03 electron. A positive imbalance makes Vzz more positive, but uneven p orbitals, which aren't counted, often outweigh it.", "The remaining notes are on the crystal's structure and ground state.", "The magnetic order is undecided, since the lowest states are too close to rank with confidence.", "The gap depends on the order: in r²SCAN+U and on the same k-points, another state, with opposed spins and no net moment, has a gap that is 0.06 eV wider.", "The electrons with a U may settle in several states, and this is the lowest that a search found in this cell."]}, "run_times": {"this_property": ["r²SCAN+U single point with electric field gradients (20 atoms, 160 k-points, spin-polarised): 49 s on 16 vCPUs (AMD EPYC).", "r²SCAN+U single point (20 atoms, 160 k-points, spin-polarised): 61 s on 16 vCPUs (AMD EPYC).", "Together these used 29 vCPU-minutes."]}}